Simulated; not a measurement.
{"formula": "Pd2SeBr2", "space_group": "I4_1/amd", "property": "band gap", "method": {"name": "HSE06, without phonons or spin–orbit coupling, but for the values that name the coupling", "program": "dft", "known_error": "In our tests on nine compounds of Pd, Pt or Ir without moments, none an oxide, fluoride or chloride, HSE06 missed the measured gap by 0.3 eV on average, either way."}, "notes": ["HSE06's band edges were sought on its k-mesh, at points where the ground state's bands lie at or near their edges, and where its own levels pointed to a narrower gap. So a place that symmetry doesn't fix is usually taken from those bands, and is only rough.", "Coordinates of k are in the reciprocal axes of the conventional cell."], "structure": {"origin_choice": 2, "cell": {"a": 7.182, "c": 12.776}, "sites": [["Pd", "8c", 0, 0, 0], ["Se", "4a", 0, 0.75, 0.125], ["Br", "8e", 0, 0.25, 0.1327]], "relaxed_in": "r²SCAN+rVV10", "starting_structure": "a calculated one, made by putting other elements into a structure from the Materials Project or the Crystallography Open Database and relaxing it with the learned potential PET-OMat"}, "values": {"band_gap_eV": 1.54, "gap_type": "indirect", "valence_top_at": "zone-boundary point k = (0, 0, 1)", "conduction_bottom_at": "near k = (0.36, 0, 0)", "least_direct_gap_eV": 2.02, "least_direct_gap_at": "near k = (0.4, 0, 0)", "band_gap_with_spin_orbit_eV": 1.53}, "ground_state": {"method": "r²SCAN+rVV10", "program": "dft", "energy_above_hull_meV_per_atom": 108, "band_gap_eV": 0.74, "magnetic_order": "none"}, "notes_on_the_results": {"notes": ["The gap with spin–orbit coupling is HSE06's, less the 0.01 eV that the coupling takes from the gap in r²SCAN on this structure."]}, "run_times": {"this_property": ["HSE06 single point with band energies (10 atoms, 75 k-points, bands at 5 k-points): 24 s on 16 vCPUs (AMD EPYC).", "r²SCAN single point, 2 runs (10 atoms): 7 s (32 k-points) and 11 s (147 k-points) on 4 vCPUs (AMD EPYC).", "r²SCAN single point with band energies (10 atoms, 75 k-points, bands at 63 k-points): 8 s on 16 vCPUs (AMD EPYC).", "r²SCAN single point with band energies, 2 runs (10 atoms, 75 k-points): 9 s (bands at 10 k-points) and 10 s (bands at 11 k-points) on 4 vCPUs.", "r²SCAN+SOC single point with band energies (10 atoms, 75 k-points, with a search for the band edges over many further k-points): 15 s on 16 vCPUs (AMD EPYC).", "Together these used 15 vCPU-minutes.", "Of these, the runs added for a study of the band edges with spin–orbit coupling (methods run: r²SCAN, r²SCAN+SOC) used 8.6 vCPU-minutes.", "A calculation may also rest on runs that weren't added for it."]}}